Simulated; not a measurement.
{"formula": "AgRuO3", "space_group": "Pmmm", "property": "a calculation that gave no result", "of": {"calculation": "magnetocrystalline anisotropy", "settings": {"functional": "r2SCAN", "self-consistent": false}}, "method": {"name": "magnetocrystalline anisotropy, for the crystal as relaxed in r²SCAN", "program": "dft"}, "notes": ["The remaining notes are on the crystal's structure and ground state.", "Without a U, r²SCAN can turn an insulating oxide or halide with moments into a metal.", "r²SCAN can give a metal moments that are too large, or that the real one lacks, and can choose the wrong order."], "caution": "The crystal's structure or ground state is in some doubt; see the notes after the results.", "structure": {"cell": {"a": 3.056, "b": 3.669, "c": 5.344}, "sites": [["Ag", "1a", 0, 0, 0], ["Ru", "1h", 0.5, 0.5, 0.5], ["O", "1d", 0.5, 0, 0.5], ["O", "2r", 0, 0.5, 0.2542]], "relaxed_in": "r²SCAN", "starting_structure": "a calculated one from the Alexandria database"}, "ground_state": {"method": "r²SCAN", "program": "dft", "energy_above_hull_meV_per_atom": 14, "magnetic_order": "antiferromagnetic"}, "notes_on_the_results": {"notes": ["The anisotropy is not settled, since the spins' response to spin–orbit coupling could not be solved.", "The remaining notes are on the crystal's structure and ground state.", "The crystal lies 14 meV per atom above another structure of this formula, one from our own calculations in space group R-3c.", "The ground state leaves out spin–orbit coupling, which is strong on Ru, and can change or remove the moments, and with them the order and any gap."]}, "run_times": {"this_calculation": ["r²SCAN single point with force-theorem magnetic anisotropy, stopped by an error (10 atoms, 384 k-points, spin-polarised): 36 s on 16 vCPUs (Intel Xeon)."]}}